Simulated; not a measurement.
{"title": "A matched pair for the selective deposition of Mo: MoF₆, with no inhibitor, on Mo(110) and on H-terminated SiC", "precursor": "MoF₆ [molybdenum hexafluoride]", "co-reactant": "H₂ [hydrogen]", "series": ["Selective deposition: each precursor, with no inhibitor, on two surfaces. The first is bare Mo(110), and the second is 4H-SiC(0001), with one H on each top Si atom", "Selective deposition: MoF₆ [molybdenum hexafluoride], with no inhibitor, on two surfaces. The first is bare Mo(110), and the second is each member in turn"], "method": "Plane-wave PAW DFT, on periodic slabs. Learned potentials quenched any glass and proposed the poses and paths, and r²SCAN+rVV10 refined the lowest, so it gives the structures, bond lengths and charges. The other functionals' energies are single points on those structures, with hybrids only where the slab has a gap. A lower pose or path may exist, and only a few sorts of first reaction were searched.", "known_errors": "Such calculations failed our test of whether they predict a measured selectivity. A kinetic rule, which we fixed beforehand, turned their energies into a call of growth on one surface, on the other, or with no selectivity. It was right for 22 of 50 published cases (44%), where always saying “no selectivity” is right for 25. Of the 25 selective cases it got 6 and had 3 backwards, and it called 9 of the other 25 selective. Where all the functionals agreed it was right for 19 of 38. On 24 further cases it got 11, as does that same guess. This tests the slabs, the energies and that rule together, and says nothing of any one energy's accuracy. The simpler comparisons of rates that are given here weren't tested themselves, and neither they nor the methods' agreement should be read as a forecast of whether or where a film grows. Each surface is one small, ideal patch, which is taken to stay as it is. A rate is that of the most reactive site that was found, however scarce, so a face with few such sites can seem as reactive as one with many. Steps, grain boundaries, dirt, later reactions, the precursor's decomposition in the gas and the growth of nuclei are left out, so a ratio of first steps' rates isn't a film's selectivity. This method's transition states missed our check against measurements: r²SCAN+rVV10 put 18 of 19, mostly of small molecules on silicon and metals, lower against the gas than experiments do, and was off by 0.38 eV on average (76% of their mean size, or 3.7 decades in a rate at 250 °C), and rev-vdW-DF2 by 0.30 eV (59%). A second check judged r²SCAN+rVV10's mean errors by pass marks that we fixed beforehand. Its measurements are mostly of small molecules, and its desorptions mostly of weakly bound ones, near 200 K. The 55 free-energy barriers to desorption from metals were 22% off, mostly too high, which passes, but is no better than guessing one value for all (rev-vdW-DF2 was 30% off, mostly too low, and misses). Without Au and Ag r²SCAN+rVV10's error is 32%, which would miss. The 31 on bare oxides and graphite were 18% off, which passes (rev-vdW-DF2 was 29% off, and misses). The 20 prefactors of desorption were 1.5 decades off, mostly too high, which only just passes, but is no better than guessing one value for all. The 16 free-energy barriers to a first reaction on metals were 26% off, mostly too low, which misses (rev-vdW-DF2 was 26% off, mostly too low, and misses). The 14 free-energy barriers to a layer's decomposition on metals were 51% off, mostly too high, which misses, and is no better than guessing one value for all (rev-vdW-DF2 was 50% off, and misses). The worst was four times too high, in a perfect layer that left its fragments no free site, and 3 more layers gave no value. The 10 chances that a precursor reacts at a collision were 4.2 decades off, too high in 8, which misses, and is no better than guessing one value for all (rev-vdW-DF2 was 4.0 decades off, too high in 8, and misses). About half of those references are our estimates from the dose that saturates a face, whereas the calculation is for its best site. The 12 chances that H₂ or CH₄ reacts at a collision with a metal were 1.6 decades off, too high in 12, which passes (rev-vdW-DF2 was 1.0 decades off, too high in 10, and passes). The 43 full layers' densities were 27% off, which misses. On metals the outcome was right for 42 of 43 molecules that react on heating, and 18 of 27 that leave whole, which misses. Another 5 of its slowest cases hadn't ended. No rate was checked for a precursor of Mo, Ru or Hf, on a native oxide, or for any precursor on a layer.", "definitions": "Energies are electronic ones, in eV, with no zero-point term. A binding energy, a top and a reaction energy count from the surface and the molecule apart, and are negative where they lie lower. A reaction's top is its highest saddle, or what stands in for one, and its products may lie higher still. Its barrier is that top above the whole molecule's bound state, as it's given. No barrier was searched between that state and the gas or a path's start, so the desorption barrier is taken as the binding's size. A reaction's values are those of the site where its path was followed, and its product may lie lower at another. A table of the fastest reaction's rates takes each method's own fastest at each temperature. A star marks what is bound to the surface, and ·H a molecule or ligand that has taken up a hydrogen.", "rates": {"about": "Rates are by transition-state theory, from each named method's energies on r²SCAN+rVV10's structures, with a value for each temperature. The spread is the range of the methods' logarithms. rev-vdW-DF2 and optB88-vdW are close kin, so their agreement shows little. Gases are ideal, with their translation, rigid rotation, symmetry number and spin. Calculated vibrations are r²SCAN+rVV10's harmonic ones, of the whole molecule and of the surface's light atoms that it engages. A small imaginary one counts as real, and any under 50 cm⁻¹ is raised to that. Estimated vibrations come from a rule of ours, which turns a gas's rigid motions into soft vibrations and is fitted to calculated ones, so their prefactors are only typical ones. On 919 calculated states, most of them outside that fit, it misses the free energy's thermal part by 12% on average (about 13-fold in a rate at 280 °C), and by far more with bulky ligands, so it's shifted to match a like calculated state where there is one. Every site is taken to cover 0.2 nm², to match the calculated one, to ignore its neighbours and to trap each molecule that strikes it while it's empty. Desorption follows from that by detailed balance. “At once” marks a constant over kT/h, about 10¹³ s⁻¹, where this theory fails and no spread is given. A reaction's rate is how fast an unreacted site is converted for good, if that were its only reaction. A product can fall back until its by-product leaves, or until a further step uses it up, which is assumed to take a second. Only the time that a site spends unreacted is counted, so a rate can exceed that step's. A reaction with no barrier, whose product lies below the bound molecule, is taken straight from the gas, with no wait as that molecule, so its rate is an upper limit. An H atom that splits off an arriving molecule on a metal is assumed not to return. The rate includes the wait for a molecule, so it can't exceed the collisions, and methods that all reach that limit may still differ on the barrier. Tunnelling, other conformers and a weakly bound molecule's free gliding are left out, so the spread isn't the whole error. These are single steps on an ideal face, and not rates of growth.", "celsius": [250, 400, 550], "pressures_Pa": {"precursor": 10, "co-reactant": 100}}, "surfaces": {"Mo(110)": {"is": "bare Mo(110)", "work_function_eV": {"r²SCAN+rVV10": 4.74}}, "H-terminated SiC": {"is": "4H-SiC(0001), with one H on each top Si atom", "note": "It ends on a hexagonally stacked bilayer, which is one of this polytype's two sorts of terrace.", "slab's_band_edges_from_the_vacuum_eV": {"r²SCAN+rVV10": {"highest_filled": -6.14, "lowest_empty": -3.3}, "HSE06-D3(BJ)": {"highest_filled": -6.51, "lowest_empty": -3.08}}}}, "precursor_on_the_clean_surfaces": {"Mo(110)": {"cell": "1.12 nm², 64 atoms before the gas, 3×3 k-points and 570 eV", "whole_molecule": {"held_by": "4 bonds between its F and the face's Mo and 2 bonds between its Mo and the face's Mo", "shortest_distances_Å": {"its F to the face's Mo": 2.07, "its Mo to the face's Mo": 3.21}, "its_most_stretched_bond": "Mo–F, by 13%", "bader_charge_of_the_bound_molecule_e": -1.64, "binding_energy_eV": {"r²SCAN+rVV10": -3.39, "rev-vdW-DF2": -2.59, "optB88-vdW": -2.79, "spread": "0.80 eV (24%)"}, "vibrations": "calculated", "desorption": {"log10_prefactor_per_second_at_400_C": 15.7, "log10_rate_constant_per_second": {"r²SCAN+rVV10": [-15.9, -8.8, -4.3], "rev-vdW-DF2": [-8.1, -2.8, 0.6], "optB88-vdW": [-10.0, -4.3, -0.7], "spread": [7.8, 6.0, 4.9]}}}, "fastest_reaction_by_r²SCAN+rVV10_at_400_C": {"equation": "MoF₆ → MoF₄* + F* + F*", "doubts": ["Some of these results are doubtful; see the notes after them."], "sort": "a reaction in which its Mo–F bond parts", "bader_charge_of_the_gas's_atoms_at_its_end_e": -3.02, "reaction_energy_eV": {"r²SCAN+rVV10": -6.16, "rev-vdW-DF2": -5.26, "optB88-vdW": -5.4, "spread": "0.90 eV (15%)"}, "vibrations": "calculated", "notes_on_the_results": {"doubts": ["No barrier was found on the path to its product, so its rate is an upper limit.", "Its reaction energy is that of a lower form of the product, to which no way was calculated."]}}, "log10_rate_of_the_fastest_reaction_per_site_per_second": {"r²SCAN+rVV10": [4.2, 4.1, 4.1], "rev-vdW-DF2": [4.2, 4.1, 4.1], "optB88-vdW": [4.2, 4.1, 4.1], "spread": [0.0, 0.0, 0.0]}, "other_reactions": [{"equation": "MoF₆ → MoF₄* + F* + F*, in which further bonds part too", "doubts": ["Some of these results are doubtful; see the notes after them."], "r²SCAN+rVV10": {"top_eV": -3.38, "reaction_energy_eV": -6.08}, "notes_on_the_results": {"doubts": ["Bonds other than its own changed too, and the energies include that.", "Its reaction energy is that of a lower form of the product, to which no way was calculated."]}}]}, "H-terminated SiC": {"cell": "0.98 nm², 120 atoms before the gas, 1×1 k-points and 570 eV", "doubts": ["Some of these results are doubtful; see the notes after them."], "whole_molecule": {"held_by": "no bond or hydrogen bond, going by distances", "shortest_distances_Å": {"its F to the face's H": 2.64}, "bader_charge_of_the_bound_molecule_e": -0.06, "binding_energy_eV": {"r²SCAN+rVV10": -0.23, "rev-vdW-DF2": -0.2, "optB88-vdW": -0.3, "HSE06-D3(BJ)": -0.31, "spread": "0.11 eV (48%)"}, "vibrations": "calculated", "desorption": {"log10_rate_constant_per_second": {"r²SCAN+rVV10": ["at once", "at once", "at once"], "rev-vdW-DF2": ["at once", "at once", "at once"], "optB88-vdW": ["at once", "at once", "at once"], "HSE06-D3(BJ)": ["at once", "at once", "at once"]}}}, "fastest_reaction_by_r²SCAN+rVV10_at_400_C": {"equation": "Si–H* + MoF₆ → Si–F* + MoHF₅", "sort": "a swap of its F for the hydrogen of the face's Si–H", "lengths_at_its_top_Å": {"Si–H, parting": 1.7, "Si–F, forming": 2.16, "Mo–H, forming": 1.91}, "barrier_eV": {"r²SCAN+rVV10": 1.29, "rev-vdW-DF2": 1.37, "optB88-vdW": 1.36, "HSE06-D3(BJ)": 1.35, "spread": "0.08 eV (6%)"}, "top_eV": {"r²SCAN+rVV10": 1.06, "rev-vdW-DF2": 1.17, "optB88-vdW": 1.07, "HSE06-D3(BJ)": 1.04, "spread": "0.13 eV (12%)"}, "reaction_energy_with_the_by_product_in_the_gas_eV": {"r²SCAN+rVV10": -0.08, "rev-vdW-DF2": 0.03, "optB88-vdW": 0.02, "HSE06-D3(BJ)": -0.23, "spread": "0.26 eV"}, "desorption_barrier_of_the_by_product_eV": {"r²SCAN+rVV10": 0.37, "rev-vdW-DF2": 0.29, "optB88-vdW": 0.41, "HSE06-D3(BJ)": 0.45, "spread": "0.16 eV (43%)"}, "vibrations": "calculated", "log10_prefactor_per_second_at_400_C": 11.2}, "log10_rate_of_the_fastest_reaction_per_site_per_second": {"r²SCAN+rVV10": [-10.8, -8.3, -6.7], "rev-vdW-DF2": [-11.8, -9.1, -7.4], "optB88-vdW": [-10.8, -8.4, -6.8], "HSE06-D3(BJ)": [-10.5, -8.2, -6.6], "spread": [1.3, 0.9, 0.8]}, "other_reactions": [{"equation": "Si–H* + MoF₆ → Si–MoF₅* + HF", "r²SCAN+rVV10": {"top_eV": 2.2, "reaction_energy_with_the_by_product_in_the_gas_eV": 1.69}}], "notes_on_the_results": {"doubts": ["In r²SCAN+rVV10 the bound molecule closes the slab's gap, so part of an electron has probably moved between them, and the binding may depend more than usual on the cell and the functional."]}}}, "co_reactant_on_the_clean_surface": {"Mo(110)": {"cell": "1.12 nm², 64 atoms before the gas, 3×3 k-points and 510 eV", "whole_molecule": {"held_by": "2 bonds between its H and the face's Mo", "shortest_distances_Å": {"its H to the face's Mo": 1.88}, "its_most_stretched_bond": "H–H, by 17%", "bader_charge_of_the_bound_molecule_e": -0.17, "binding_energy_eV": {"r²SCAN+rVV10": -0.5, "rev-vdW-DF2": -0.4, "optB88-vdW": -0.35, "spread": "0.15 eV (30%)"}, "vibrations": "calculated", "desorption": {"log10_prefactor_per_second_at_400_C": 14.4, "log10_rate_constant_per_second": {"r²SCAN+rVV10": [10.2, 11.2, 11.7], "rev-vdW-DF2": [11.1, 11.9, 12.3], "optB88-vdW": [11.6, 12.3, 12.6], "spread": [1.4, 1.1, 0.9]}}}, "fastest_reaction_by_r²SCAN+rVV10_at_400_C": {"equation": "H₂ → H* + H*", "doubts": ["Some of these results are doubtful; see the notes after them."], "sort": "scission of its H–H bond", "lengths_at_its_top_Å": {"H–H, parting": 1.06}, "bader_charge_of_the_gas's_atoms_at_its_end_e": -0.98, "barrier_eV": {"r²SCAN+rVV10": 0.05, "rev-vdW-DF2": 0.07, "optB88-vdW": 0.08, "spread": "0.03 eV"}, "top_eV": {"r²SCAN+rVV10": -0.45, "rev-vdW-DF2": -0.34, "optB88-vdW": -0.27, "spread": "0.18 eV (40%)"}, "reaction_energy_eV": {"r²SCAN+rVV10": -1.62, "rev-vdW-DF2": -1.41, "optB88-vdW": -1.33, "spread": "0.29 eV (18%)"}, "vibrations": "calculated", "log10_prefactor_per_second_at_400_C": 13.0, "notes_on_the_results": {"doubts": ["By r²SCAN+rVV10 at 400 °C its H could return within a second, so its rate holds only if that H is carried off."]}}, "log10_rate_of_the_fastest_reaction_per_site_per_second": {"r²SCAN+rVV10": [6.2, 6.2, 6.1], "rev-vdW-DF2": [6.2, 6.1, 6.0], "optB88-vdW": [6.2, 6.0, 5.9], "spread": [0.0, 0.2, 0.2]}}}, "comparison": {"about": "These are calculated steps on ideal slabs, and no forecast of whether or where a film grows, even where the methods agree. A rule that we built on such steps called 22 of 50 published cases of selective deposition rightly (44%), where always saying “no selectivity” gets 25. What follows comes from the same states as the rates above. The precursor's uptake is how often an empty site gains it for at least a second. Where the bound molecule stays that long, every collision is assumed to count, less any that a calculated saddle before that state turns back. Otherwise it's the collisions times the chance of its likeliest reaction that leaves its central atom there. It has a range where a product can fall back or carry that atom off, or where the whole molecule, if it ignored its neighbours, would fill most sites but leaves within a second, as the further step that uses that state up takes a second or no time. Where r²SCAN+rVV10 has a by-product leave within that second, its calculated exit is the further step, and gives no range.", "log10_of_the_precursor's_uptake_on_Mo(110)_over_that_on_H-terminated SiC": {"r²SCAN+rVV10": ["15.0 to 25.9", "12.5 to 21.0", "10.8 to 17.8"], "rev-vdW-DF2": ["16.0 to 26.7", "13.3 to 21.6", "11.5 to 18.3"], "optB88-vdW": ["15.0 to 26.1", "12.5 to 21.2", "10.9 to 17.9"], "spread": [1.0, 0.8, 0.7]}, "at_400_C": "By r²SCAN+rVV10, on Mo(110) the precursor binds by 3.4 eV and stays, and is assumed to be taken up at every collision, which is an upper limit, as any barrier on its way in is left out. On H-terminated SiC the precursor is taken up by reacting (Si–H* + MoF₆ → Si–MoF₅* + HF), at under 10^-10 s⁻¹, or at about 10^-8 s⁻¹ if the product of another path (Si–H* + MoF₆ → Si–F* + MoHF₅), which can fall back or desorb, is used up at once. Its calculated uptake is at least tenfold faster on Mo(110) by all 3 methods."}, "run_times": {"about": "Measured hours of all the calculations that this pair draws on, most of which other records share. A card is a GPU.", "programs": ["dft", "dft", "PET-MAD-S 1.6.0", "simple-dftd3 1.7"], "r²SCAN+rVV10": {"core_hours": 1059.88}, "rev-vdW-DF2": {"core_hours": 40.88}, "optB88-vdW": {"core_hours": 58.1}, "HSE06-D3(BJ)": {"core_hours": 10.43}, "searches, and other runs": {"core_hours": 117.14, "card_hours": 0.06}}}